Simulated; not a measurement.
{"formula": "SrAsF5", "space_group": "Pbcm", "property": "refractive index and optical absorption", "method": {"name": "r²SCAN by independent particles, moved to HSE06's gap, without excitons, local fields, phonons or spin–orbit coupling", "program": "dft", "known_error": "In our tests on 54 crystals with direct gaps over 1.2 eV, it missed the refractive index measured below the gap by 3% on average, while Abbe numbers were about a quarter too high, and absorption near the edge was often only half the measured."}, "notes": ["The onsets rest on HSE06's gap, which is too narrow in such halides, and leave out excitons, which lower a real edge and so take back part of that error. In our tests on five, that gap lay from 1.5 eV under the measured edge of absorption to 0.3 above it.", "Coordinates of k are in the reciprocal axes of the conventional cell.", "The remaining notes are on the crystal's structure and ground state.", "The gap of a halide in r²SCAN is typically 25 to 35% too narrow, by our tests."], "structure": {"cell": {"a": 4.407, "b": 8.725, "c": 10.788}, "sites": [["Sr", "4c", -0.0096, 0.25, 0], ["As", "4d", 0.3697, 0.5653, 0.25], ["F", "4d", 0.089, 0.7144, 0.25], ["F", "8e", 0.0982, 0.0108, 0.6176], ["F", "8e", 0.5257, 0.6968, 0.1153]], "relaxed_in": "r²SCAN", "starting_structure": "a guess, made by putting other elements into another crystal's structure, and relaxing or resizing it with learned potentials"}, "values": {"refractive_index_at_long_wavelengths": 1.57, "electronic_permittivity": 2.48, "refractive_index_at_589_nm": 1.59, "refractive_index_at_589_nm_by_polarisation": {"along a": 1.57, "along b": 1.57, "along c": 1.63}, "birefringence_at_long_wavelengths": 0.058, "birefringence_at_589_nm": 0.061, "abbe_number": 53, "onset_of_direct_absorption_at_1_per_μm_eV": 7.05, "onset_above_band_gap_eV": 0.21, "onset_of_direct_absorption_at_10_per_μm_eV": 7.18, "direct_absorption_at_589_nm_per_μm": 0, "efficiency_of_an_ideal_solar_cell_0.5_μm_thick_by_direct_absorption_percent": 0.0}, "ground_state": {"method": "r²SCAN", "program": "dft", "energy_above_hull_meV_per_atom": 28, "magnetic_order": "none"}, "notes_on_the_results": {"notes": ["Every transition is moved up by 0.99 eV, which makes the least direct gap 6.90 eV, as in HSE06. The band gap in HSE06 is 6.84 eV, and without phonons nothing is absorbed between the two.", "The transition across r²SCAN's least direct gap, at the zone-boundary point k = (0.5, 0, 0), is weak: its Kane energy 2|p|²/m is 0.14 eV, as a mean over polarisations (0.00 along a, 0.42 along b and 0.00 along c). The first transition at that point whose mean Kane energy is 1 eV or more lies 0.29 eV higher.", "Some polarisation reaches 1 per μm at 7.02 eV, and at 7.13 eV all of them do, a spread of 0.11 eV. By axis, it is first reached at 7.13 eV along a, 7.02 eV along b and 7.10 eV along c.", "Up to 14 eV, the mean ε₂, smoothed, has 5 peaks, of which the lowest in energy and the most prominent are 3.5 at 7.7 eV, 3.2 at 8.4 eV, 2.3 at 10.3 eV and 2.9 at 12.9 eV."]}, "run_times": {"this_property": ["HSE06 single point with band energies (28 atoms, 20 k-points, bands at 6 k-points): 37 s on 16 vCPUs (AMD EPYC).", "r²SCAN single point with independent-particle optics, 2 runs (28 atoms, 40 k-points): 37 s (1 k-point for the optics, 80 empty bands) and 13 min (114 empty bands) on 4 vCPUs (AMD EPYC).", "Together these used 63 vCPU-minutes."]}}